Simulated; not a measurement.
{"formula": "C10H9N3O4", "space_group": "P-1", "property": "electric field gradients and quadrupole couplings", "method": {"name": "r²SCAN+rVV10", "program": "dft", "known_error": "In our tests on 74 crystals, 83 quadrupole couplings of various elements lay typically 10% from the measured ones, and within 25% four times in five, though small ones can be far off."}, "notes": ["The gradients are for atoms at rest. Vzz is the tensor's principal value of largest size. A coupling is the size of eQVzz/h, for the isotope's tabulated quadrupole moment Q (Stone, IAEA, INDC(NDS)-0833, 2021). A site's number counts its element's sites in the structure's order.", "Our tests had no ²H, and no ¹⁴N in a molecule. Where water or a CH₃, NH₃ or NH₄ group turns, a measured coupling is an average, and can be far smaller.", "The remaining notes are on the crystal's structure and ground state.", "In a crystal of molecules, the gap in r²SCAN+rVV10 was typically 35 to 45% narrower than by G₀W₀ in our tests."], "caution": "Some of these results are doubtful; see the notes after them.", "structure": {"cell": {"a": 7.638, "b": 7.843, "c": 8.843, "alpha": 71.05, "beta": 89.16, "gamma": 73.31}, "sites": [["C", "2i", 0.0068, 0.2241, 0.4608], ["C", "2i", 0.0313, 0.1038, 0.7588], ["C", "2i", 0.054, 0.7579, 0.3946], ["C", "2i", 0.0758, 0.6388, 0.6834], ["C", "2i", 0.2012, 0.5961, 0.3975], ["C", "2i", 0.2723, 0.5616, 0.2582], ["C", "2i", 0.2776, 0.4581, 0.5485], ["C", "2i", 0.4107, 0.3994, 0.2712], ["C", "2i", 0.4179, 0.2919, 0.5604], ["C", "2i", 0.4823, 0.2631, 0.4222], ["H", "2i", 0.0469, 0.9151, 0.1366], ["H", "2i", 0.0347, 0.6486, 0.799], ["H", "2i", 0.1178, 0.1037, 0.4578], ["H", "2i", 0.2166, 0.6623, 0.1409], ["H", "2i", 0.2715, 0.387, 0.7953], ["H", "2i", 0.3974, 0.8631, 0.9343], ["H", "2i", 0.4112, 0.8654, 0.5721], ["H", "2i", 0.4646, 0.3753, 0.1635], ["H", "2i", 0.4718, 0.1882, 0.6772], ["O", "2i", 0.0942, 0.2755, 0.0078], ["O", "2i", 0.2615, 0.8963, 0.9252], ["O", "2i", 0.2967, 0.0793, 0.203], ["O", "2i", 0.3841, 0.2307, 0.9766], ["N", "2i", 0.2027, 0.0136, 0.7708], ["N", "2i", 0.2113, 0.4874, 0.685], ["N", "2i", 0.2557, 0.1931, 0.0651]], "relaxed_in": "r²SCAN+rVV10", "starting_structure": "a measured one from the Crystallography Open Database"}, "values": {"sites": {"C1": {"Vzz_1e21_V_per_m2": 2.59, "asymmetry": 0.23}, "C2": {"Vzz_1e21_V_per_m2": 2.39, "asymmetry": 0.42}, "C3": {"Vzz_1e21_V_per_m2": 3.79, "asymmetry": 0.19}, "C4": {"Vzz_1e21_V_per_m2": -3.67, "asymmetry": 0.98}, "C5": {"Vzz_1e21_V_per_m2": 2.42, "asymmetry": 0.31}, "C6": {"Vzz_1e21_V_per_m2": 3.15, "asymmetry": 0.36}, "C7": {"Vzz_1e21_V_per_m2": -2.89, "asymmetry": 0.42}, "C8": {"Vzz_1e21_V_per_m2": 3.28, "asymmetry": 0.11}, "C9": {"Vzz_1e21_V_per_m2": 2.91, "asymmetry": 0.43}, "C10": {"Vzz_1e21_V_per_m2": 3.58, "asymmetry": 0.08}, "H1": {"Vzz_1e21_V_per_m2": 2.7, "asymmetry": 0.09, "isotope": "2H", "quadrupole_coupling_size_MHz": 0.186, "highest_NQR_line_MHz": 0.144}, "H2": {"Vzz_1e21_V_per_m2": 2.58, "asymmetry": 0.07, "isotope": "2H", "quadrupole_coupling_size_MHz": 0.178, "highest_NQR_line_MHz": 0.137}, "H3": {"Vzz_1e21_V_per_m2": 2.89, "asymmetry": 0.05, "isotope": "2H", "quadrupole_coupling_size_MHz": 0.2, "highest_NQR_line_MHz": 0.152}, "H4": {"Vzz_1e21_V_per_m2": 2.79, "asymmetry": 0.09, "isotope": "2H", "quadrupole_coupling_size_MHz": 0.193, "highest_NQR_line_MHz": 0.149}, "H5": {"Vzz_1e21_V_per_m2": 2.29, "asymmetry": 0.19, "isotope": "2H", "quadrupole_coupling_size_MHz": 0.158, "highest_NQR_line_MHz": 0.126}, "H6": {"Vzz_1e21_V_per_m2": 2.92, "asymmetry": 0.19, "isotope": "2H", "quadrupole_coupling_size_MHz": 0.201, "highest_NQR_line_MHz": 0.161}, "H7": {"Vzz_1e21_V_per_m2": 2.81, "asymmetry": 0.04, "isotope": "2H", "quadrupole_coupling_size_MHz": 0.194, "highest_NQR_line_MHz": 0.148}, "H8": {"Vzz_1e21_V_per_m2": 2.86, "asymmetry": 0.05, "isotope": "2H", "quadrupole_coupling_size_MHz": 0.197, "highest_NQR_line_MHz": 0.151}, "H9": {"Vzz_1e21_V_per_m2": 2.75, "asymmetry": 0.08, "isotope": "2H", "quadrupole_coupling_size_MHz": 0.19, "highest_NQR_line_MHz": 0.146}, "O1": {"Vzz_1e21_V_per_m2": 21.1, "asymmetry": 0.94, "isotope": "17O", "quadrupole_coupling_size_MHz": 13.0, "highest_NQR_line_MHz": 3.48}, "O2": {"Vzz_1e21_V_per_m2": 19.4, "asymmetry": 0.58, "isotope": "17O", "quadrupole_coupling_size_MHz": 12.0, "highest_NQR_line_MHz": 3.41}, "O3": {"Vzz_1e21_V_per_m2": 20.8, "asymmetry": 0.99, "isotope": "17O", "quadrupole_coupling_size_MHz": 12.9, "highest_NQR_line_MHz": 3.41}, "O4": {"Vzz_1e21_V_per_m2": 22.1, "asymmetry": 0.48, "isotope": "17O", "quadrupole_coupling_size_MHz": 13.7, "highest_NQR_line_MHz": 3.93}, "N1": {"Vzz_1e21_V_per_m2": -12.3, "asymmetry": 0.36, "Vzz_axis": "at 34° to its shortest bond (to C)", "isotope": "14N", "quadrupole_coupling_size_MHz": 6.1, "highest_NQR_line_MHz": 5.12}, "N2": {"Vzz_1e21_V_per_m2": 2.51, "asymmetry": 0.32, "Vzz_axis": "at 85° to the line to its nearest atom, an H", "isotope": "14N", "quadrupole_coupling_size_MHz": 1.24, "highest_NQR_line_MHz": 1.03}, "N3": {"Vzz_1e21_V_per_m2": 0.68, "asymmetry": 0.11, "Vzz_axis": "towards a neighbouring O", "isotope": "14N", "quadrupole_coupling_size_MHz": 0.334, "highest_NQR_line_MHz": 0.26}}}, "ground_state": {"method": "r²SCAN+rVV10", "program": "dft", "energy_above_hull_meV_per_atom": 417, "magnetic_order": "none"}, "notes_on_the_results": {"notes": ["By Löwdin's projections, N1's p orbital along the axis of Vzz holds 1.55 electrons, and the two across it 1.02 each on average; N2's p orbital along the axis of Vzz holds 1.19 electrons, and the two across it 1.37 each on average; N3's p orbital along the axis of Vzz holds 0.98 electrons, and the two across it 1.07 each on average. These counts move charge from anions to cations, so they compare only between sites with like neighbours, and to about 0.03 electron. In our tests such counts followed large changes of a gradient, but not always those of about 10%.", "Where the asymmetry is near 1, Vzz's sign and axis say little.", "The remaining notes are on the crystal's structure and ground state.", "Its volume ends 7% smaller than in the measured structure from which it began. The calculation leaves out thermal and zero-point expansion."]}, "run_times": {"this_property": ["r²SCAN+rVV10 single point with electric field gradients (52 atoms, 100 k-points): 38 s on 16 vCPUs (Intel Xeon).", "r²SCAN+rVV10 single point (52 atoms, 100 k-points): 61 s on 16 vCPUs (Intel Xeon).", "Together these used 26 vCPU-minutes."]}}